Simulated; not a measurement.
{"formula": "NiCr2O4", "space_group": "Ima2", "property": "phonon spectrum", "method": {"name": "harmonic phonons by finite displacements in r²SCAN+U", "program": "The DFT code for the forces and phonopy 4.13 for the interpolation, with our own scripts for the force constants and sums", "known_error": "In our tests of r²SCAN on magnetic insulators, mostly with a U, the highest optical frequency at Γ, without any longitudinal shift, was typically 1% from the measured one and at worst 35% (17 crystals), and the entropy, which lacks the spins' part, up to 22% too low (4)."}, "notes": ["The force constants are from frozen waves at 5 distinct wavevectors, on a superlattice that is at least 11 Å across.", "The LO–TO splitting is from Born charges and ε∞ found by perturbation theory with PBEsol+U, on the crystal as relaxed in PBEsol+U, with a U of 2.8 eV on Cr and 6.2 eV on Ni, so the longitudinal modes and the highest frequency are less sure than the rest.", "The optical frequencies at Γ are without the shift of the longitudinal modes.", "The sums over the modes are given whether or not the crystal survives to each temperature, and leave out anharmonicity, thermal expansion and the spins' part.", "An instability between the calculated wavevectors could be missed, as could a weak one to a uniform strain.", "The Debye temperature is that of a Debye spectrum with the same mean frequency, and can lie far from the usual one, which rests on the sound waves.", "The dispersion's lines are in the reciprocal axes of the conventional cell, and run from Γ up to the wave that doubles the primitive cell. A point with * is interpolated, which is least sure for the lowest branches, and can make a real mode imaginary. At ζ = 0 the longitudinal modes have their shift for that direction.", "Wavevectors q are in the reciprocal axes of the conventional cell. After ≡ comes the shortest equivalent one.", "The remaining notes are on the crystal's structure and ground state.", "In our tests on oxides, the gap in r²SCAN with a U missed measured ones by 0.5 eV on average, and was about as often too wide as too narrow.", "r²SCAN+U can choose the wrong magnetic order, or give one to a crystal that really has none.", "With a U, an order of the d orbitals can distort a crystal far more than it really does."], "caution": "Some of these results are doubtful; see the notes after them.", "values": {"has_imaginary_modes": false, "highest_frequency_cm-1": 706, "optical_frequencies_at_gamma_cm-1": [185, 192, 195, 200, 200, 201, 205, 207, 214, 309, 311, 368, 369, 369, 425, 427, 429, 435, 449, 449, 451, 455, 461, 469, 482, 489, 489, 490, 509, 520, 524, 548, 590, 603, 603, 610, 611, 651, 685], "highest_longitudinal_frequency_at_gamma_cm-1": 692, "frequencies_at_zone_boundary_cm-1": {"q = (0, 0, 1) ≡ (0, 1, 0)": [82, 126, 136, 145, 184, 184, 189, 197, 254, 260, 260, 269, 281, 282, 294, 297, 363, 388, 401, 432, 432, 449, 458, 464, 466, 469, 469, 475, 484, 496, 543, 558, 564, 566, 571, 581, 582, 592, 633, 648, 650, 666], "q = (0, 1/2, 1/2)": [88, 108, 135, 141, 170, 192, 198, 204, 208, 249, 266, 270, 277, 294, 296, 345, 355, 398, 421, 423, 437, 450, 457, 458, 462, 462, 467, 478, 493, 495, 536, 543, 545, 558, 563, 572, 591, 598, 635, 644, 663, 691], "q = (1/2, 1/2, 0)": [91, 99, 144, 146, 178, 190, 195, 200, 215, 244, 270, 273, 280, 281, 296, 347, 352, 416, 424, 427, 430, 450, 451, 456, 468, 472, 477, 482, 486, 490, 518, 542, 546, 560, 571, 585, 591, 593, 618, 629, 671, 706], "q = (1/2, 0, 1/2)": [128, 128, 138, 138, 188, 188, 199, 199, 263, 263, 268, 268, 284, 284, 290, 290, 373, 373, 416, 416, 446, 446, 456, 456, 464, 464, 482, 482, 491, 491, 550, 550, 560, 560, 576, 576, 591, 591, 643, 643, 651, 651]}, "dispersion_cm-1": {"(ζ, 0, 0)": {"ζ = 0": [0, 0, 0, 185, 192, 195, 200, 200, 205, 205, 207, 215, 309, 311, 368, 369, 369, 425, 427, 432, 447, 449, 451, 455, 461, 462, 482, 489, 489, 490, 500, 509, 520, 524, 548, 603, 603, 610, 611, 651, 685, 692], "ζ = 1/2*": [92, 94, 157, 158, 186, 187, 195, 210, 213, 224, 229, 262, 276, 316, 326, 339, 344, 401, 422, 430, 438, 440, 454, 456, 469, 475, 477, 481, 488, 493, 513, 543, 547, 560, 575, 582, 592, 598, 606, 639, 668, 695], "ζ = 1": [82, 126, 136, 145, 184, 184, 189, 197, 254, 260, 260, 269, 281, 282, 294, 297, 363, 388, 401, 432, 432, 449, 458, 464, 466, 469, 469, 475, 484, 496, 543, 558, 564, 566, 571, 581, 582, 592, 633, 648, 650, 666]}, "(0, ζ, 0)": {"ζ = 0": [0, 0, 0, 185, 195, 198, 200, 200, 201, 205, 207, 214, 309, 311, 368, 369, 377, 425, 427, 429, 435, 449, 449, 451, 455, 461, 469, 482, 489, 490, 509, 520, 524, 548, 563, 590, 603, 603, 611, 650, 685, 685], "ζ = 1/2*": [67, 86, 136, 160, 169, 173, 202, 203, 210, 222, 227, 240, 296, 312, 340, 342, 367, 400, 423, 432, 433, 447, 453, 458, 461, 468, 474, 477, 482, 496, 531, 533, 539, 559, 566, 587, 595, 604, 624, 643, 667, 688], "ζ = 1": [82, 126, 136, 145, 184, 184, 189, 197, 254, 260, 260, 269, 281, 282, 294, 297, 363, 388, 401, 432, 432, 449, 458, 464, 466, 469, 469, 475, 484, 496, 543, 558, 564, 566, 571, 581, 582, 592, 633, 648, 650, 666]}, "(0, 0, ζ)": {"ζ = 0": [0, 0, 0, 185, 192, 199, 200, 200, 201, 205, 208, 214, 309, 311, 368, 369, 371, 425, 427, 429, 435, 449, 449, 452, 458, 461, 469, 482, 489, 490, 505, 520, 524, 548, 560, 590, 603, 608, 610, 651, 677, 685], "ζ = 1/2*": [72, 110, 144, 162, 178, 184, 200, 210, 217, 221, 223, 269, 273, 317, 333, 340, 342, 405, 410, 428, 443, 443, 447, 457, 461, 470, 471, 471, 484, 497, 535, 549, 550, 557, 560, 574, 593, 599, 634, 649, 661, 676], "ζ = 1": [82, 126, 136, 145, 184, 184, 189, 197, 254, 260, 260, 269, 281, 282, 294, 297, 363, 388, 401, 432, 432, 449, 458, 464, 466, 469, 469, 475, 484, 496, 543, 558, 564, 566, 571, 581, 582, 592, 633, 648, 650, 666]}}, "density_of_states": {"bin_width_cm-1": 40, "percent_of_modes": [0, 1, 3, 5, 8, 7, 5, 6, 5, 2, 7, 16, 6, 8, 10, 3, 5, 1]}, "mean_frequency_cm-1": 401, "mean_frequency_by_element_cm-1": {"Ni": 212, "Cr": 323, "O": 487}, "debye_temperature_of_the_mean_frequency_K": 770, "widest_gap_cm-1": 0, "zero_point_energy_meV_per_atom": 74.6, "vibrational_free_energy_meV_per_atom": {"50 K": 75, "100 K": 74, "200 K": 68, "298 K": 55, "600 K": -17, "1000 K": -168}, "vibrational_entropy_J_per_K_mol_atoms": {"50 K": 0.5, "100 K": 2.7, "200 K": 9.0, "298 K": 15.3, "600 K": 29.9, "1000 K": 41.9}, "isochoric_heat_capacity_J_per_K_mol_atoms": {"50 K": 1.4, "100 K": 5.4, "200 K": 13.4, "298 K": 18.1, "600 K": 22.9, "1000 K": 24.2}, "isochoric_specific_heat_at_298_K_J_per_g_K": 0.559, "mean_on_site_force_constant_N_per_m": {"Ni": 188, "Cr": 379, "O": 240}, "rms_displacement_along_one_axis_at_298_K_Å": {"Ni": 0.069, "Cr": 0.059, "O": 0.07}, "rms_displacement_along_one_axis_at_0_K_Å": {"Ni": 0.04, "Cr": 0.036, "O": 0.05}, "rms_displacement_by_axis_at_298_K_Å": {"Ni": {"a": 0.068, "b": 0.073, "c": 0.067}, "Cr": {"a": 0.06, "b": 0.06, "c": 0.058}, "O": {"a": 0.071, "b": 0.071, "c": 0.067}}}, "measured": ["Measured on Cr2NiO4 (I41/amd): heat capacity 141.6 J/(mol K) (polycrystal, 298.15 K, adiabatic calorimetry).", "Measured on NiCr2O4 (phase not stated): heat capacity 148.8 J/(mol K) (298 K).", "Measured on Cr2NiO4 (I41/amd): standard entropy 140 J/(mol K) (polycrystal, 298.15 K, adiabatic calorimetry).", "Measured on NiCr2O4 (spinel): standard entropy 140 J/(mol K) (298 K, normal spinel, includes magnetic entropy).", "Measured on Cr2NiO4 (I41/amd): standard entropy 140 J/(mol K), or 20 J/(K·mol of atoms) (polycrystal, 298.15 K, adiabatic calorimetry)."], "structure": {"cell": {"a": 6.063, "b": 8.172, "c": 5.83}, "sites": [["Ni", "4b", 0.25, 0.1336, 0], ["Cr", "4a", 0, 0, 0.4994], ["Cr", "4b", 0.25, 0.7484, 0.2444], ["O", "4b", 0.25, 0.5045, 0.224], ["O", "4b", 0.25, 0.5085, 0.7734], ["O", "8c", 0.0291, 0.7428, 0.9958]], "relaxed_in": "r²SCAN+U (U = 2.4 eV on Ni and 1 eV on Cr)", "starting_structure": "a measured one from the Crystallography Open Database"}, "ground_state": {"method": "r²SCAN+U", "program": "dft", "energy_above_hull_meV_per_atom": 22, "magnetic_order": "antiferromagnetic", "kind_of_order_is_decided_in_this_method": false}, "notes_on_the_results": {"notes": ["The zone's boundary is listed only where a wave doubles the cell. The softest mode there has 49% of its kinetic energy on Cr and 44% on O, and moves the atoms mostly along a.", "The spectrum has no gap wider than 6 cm⁻¹.", "The forces are those of its calculated antiferromagnetic order at 0 K.", "Its d or f orbitals are ordered, and how its modes split depends on which of their states the search found.", "The remaining notes are on the crystal's structure and ground state.", "The crystal's structure is within 0.1 Å of space group Imma.", "The crystal's relaxation began in space group Fd-3m with 14 atoms in the primitive cell, and didn't keep that symmetry.", "The magnetic order is undecided, since the lowest states are too close to rank with confidence.", "In rougher runs, whose k-points may differ, another magnetic order lies only 0.7 meV per Ni or Cr atom above the one that is given, and has a gap in r²SCAN+U that is about 0.5 eV narrower."]}, "run_times": {"this_property": ["r²SCAN+U single point, 107 runs (spin-polarised): from 39 s (28 atoms, 108 k-points) to 4.3 min (56 atoms, 54 k-points) on 16 vCPUs (AMD EPYC), summing to 4.0 h.", "PBEsol+U single point (28 atoms, 36 k-points, spin-polarised): 19 s on 4 vCPUs (AMD EPYC 9R45).", "PBEsol+U search for the lowest filling of the orbitals (28 atoms, 8 k-points, spin-polarised, light settings): 2.2 min on 4 vCPUs (Intel Xeon).", "PBEsol+U single point (28 atoms, 36 k-points, spin-polarised): 28 s on 4 vCPUs (AMD EPYC).", "PBEsol+U single point (28 atoms, 144 k-points, spin-polarised): 24 s on 16 vCPUs (AMD EPYC).", "PBEsol+U relaxation (28 atoms, 36 k-points, spin-polarised, 6 steps): 24 s on 16 vCPUs (AMD EPYC).", "PBEsol+U single point with band energies, 2 runs (28 atoms, 144 k-points, spin-polarised): 20 s (bands at 28 k-points) and 45 s (bands at 73 k-points) on 16 vCPUs (AMD EPYC).", "PBEsol+U DFPT permittivity and Born charges with their ground state (28 atoms, 72 k-points, 288-point k-mesh for the field's response in a reduced basis, spin-polarised): 9.8 min on 16 vCPUs (AMD EPYC).", "phonopy, phonon spectrum and thermal properties from given force constants (14 atoms): 4 s on 4 vCPUs (AMD EPYC).", "phonopy, phonon density of states from given force constants (14 atoms): 3 s on 4 vCPUs (AMD EPYC).", "phonopy, phonon dispersion from given force constants (14 atoms): 3 s on 4 vCPUs (AMD EPYC).", "Together these used 67 vCPU-hours."]}}